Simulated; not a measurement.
{"material": "amorphous Ge₃₅Sb₁₄Se₅₁", "nominal_atomic_percent": {"Ge": 35.0, "Sb": 14.0, "Se": 51.0}, "how_its_cells_were_made": "A learned potential (a NEP) cooled 6 melts of about 100 atoms (starting temperature 1200 K) at 0.7 K/ps, under 0.3 GPa, and another, PET-MAD, annealed them. VASP, in r²SCAN+rVV10 without spin, then relaxed each glass's atoms and volume at 0 K. The melts were cooled under a load, which was chosen to bring six trial glasses near their measured densities. So fast a quench leaves more disorder than a real glass has, and the composition may really crystallise or unmix.", "cell": "Number 1 of 6. One cell's values scatter about the glass's.", "atoms_in_the_cell": {"Ge": 35, "Sb": 14, "Se": 51}, "structure": {"method": "A learned potential's quench, last relaxed in r²SCAN+rVV10 by our DFT code.", "cubic_cell_side_angstrom": 14.267, "positions_angstrom": {"Ge": [[1.75, 2.71, 5.28], [13.75, 10.64, 7.17], [10.47, 9.78, 9.46], [12.84, 10.39, 9.52], [2.39, 3.9, 9.47], [2.14, 12.77, 1.86], [2.1, 3.4, 0.71], [8.27, 1.04, 4.25], [6.6, 1.37, 2.26], [2.95, 4.83, 5.97], [3.02, 0.7, 6.3], [0.64, 7.41, 3.77], [8.16, 2.57, 7.74], [10.74, 4.26, 12.78], [12.51, 7.91, 12.55], [4.3, 2.41, 9.13], [11.1, 6.06, 3.32], [5.75, 2.88, 7.2], [5.13, 10.17, 11.53], [0.44, 9.97, 3.72], [9.54, 0.83, 13.43], [10.24, 7.33, 6.67], [9.9, 4.0, 9.06], [1.69, 10.15, 10.99], [9.18, 13.0, 1.98], [8.03, 6.71, 10.1], [13.99, 8.45, 0.25], [13.18, 5.95, 4.85], [7.29, 6.0, 0.5], [1.13, 2.23, 2.8], [9.67, 5.24, 0.55], [6.38, 8.19, 14.16], [13.61, 3.56, 5.38], [8.43, 13.46, 5.99], [3.39, 1.32, 0.19]], "Sb": [[3.13, 13.07, 11.81], [2.37, 12.48, 5.42], [13.34, 4.49, 8.88], [0.76, 2.98, 12.59], [11.83, 12.53, 4.24], [5.33, 0.51, 12.7], [4.08, 5.15, 1.72], [3.7, 7.79, 0.43], [13.12, 5.06, 11.91], [3.01, 10.85, 7.81], [6.75, 10.24, 8.13], [6.3, 8.74, 3.43], [13.17, 11.78, 13.31], [10.12, 13.77, 9.65]], "Se": [[3.25, 0.34, 8.67], [6.69, 6.16, 2.85], [10.29, 7.64, 10.46], [11.99, 3.03, 7.11], [9.07, 11.5, 10.34], [13.03, 9.92, 1.85], [4.55, 11.51, 13.4], [1.26, 9.12, 6.92], [9.57, 7.5, 4.45], [12.57, 10.01, 5.17], [7.17, 9.08, 12.08], [8.68, 5.78, 7.68], [9.98, 12.84, 14.0], [13.36, 12.42, 10.67], [8.56, 0.76, 11.26], [6.85, 13.21, 2.02], [9.78, 9.59, 7.18], [5.55, 2.58, 11.1], [5.25, 1.2, 5.57], [5.59, 4.54, 13.93], [8.71, 4.5, 11.31], [9.06, 2.86, 5.58], [5.46, 11.83, 9.84], [3.55, 8.5, 11.01], [7.95, 2.18, 0.22], [1.14, 10.29, 13.5], [7.48, 9.68, 1.38], [2.87, 6.69, 4.48], [11.34, 10.02, 12.9], [7.89, 0.14, 8.18], [10.35, 0.54, 3.02], [2.12, 5.78, 8.02], [5.34, 4.97, 6.18], [3.9, 9.26, 2.52], [0.34, 14.22, 2.72], [0.2, 12.9, 6.83], [0.58, 2.4, 9.14], [9.96, 4.08, 2.57], [10.73, 13.07, 6.55], [0.68, 6.63, 1.46], [1.59, 13.94, 13.79], [14.02, 8.5, 10.46], [2.26, 4.9, 11.63], [12.55, 7.0, 6.97], [6.79, 11.72, 5.97], [13.14, 3.04, 3.09], [9.91, 11.11, 3.2], [11.56, 2.03, 13.19], [10.93, 7.2, 1.2], [4.72, 9.08, 7.0], [3.86, 0.29, 2.31]]}}, "density": {"method": "The volume that VASP's r²SCAN+rVV10 gave after the learned potential's quench.", "known_error": "It was about 4% under the measured density in 32 chalcogenide glasses and films.", "g_per_cm3": 4.73}, "thermal_conductivity": {"method": "Calculated by the harmonic theory of Allen and Feldman, in r²SCAN+rVV10 without spin, by our plane-wave PAW DFT code. That relaxed the cell's atoms again at its volume, to 0.003 eV/Å, and found its force constants by perturbation theory, at 300 eV and Γ. They were interpolated to 4×4×4 wavevectors, with the long-ranged forces of the Born charges. A mode's diffusivity sums its couplings to the others by the heat flux, and we gave that sum's delta function a Gaussian's standard deviation of 0.39 meV, which is four spacings of the lower half of the modes. The modes have Bose–Einstein statistics, and the structure is frozen at every temperature. Anharmonicity, the long free paths of sound waves, any electrons' heat and a film's interfaces are left out.", "known_error": "It usually reads low, and it failed its check on changes. For about 35 chalcogenide glasses and films at room temperature, it gave a median of about 0.75 of the measured value, and 0.6 to 1.15 for eight in ten. Most bulk selenides read about 0.7, as did Ge₂Sb₂Te₅, the best-measured film, while one laboratory's films and two Te-rich glasses mostly read high. It followed the changes among bulk Ge–Ga–Se glasses, but among like tellurides it did worse than assuming none. Other temperatures are unchecked, and many such glasses soften or crystallise below 600 K.", "cautions": ["Some of these results are doubtful; see the notes after them."], "at_300_k_w_per_m_k": 0.17, "along_x_y_and_z_at_300_k_w_per_m_k": [0.171, 0.135, 0.205], "by_temperature_w_per_m_k": {"100 K": 0.152, "150 K": 0.162, "200 K": 0.167, "250 K": 0.169, "300 K": 0.17, "400 K": 0.171, "500 K": 0.172, "600 K": 0.172}, "notes_on_the_results": {"cautions": ["In this cell, some interpolated modes away from Γ are imaginary, and are left out."]}}, "dielectric_response": {"method": "Perturbation theory in r²SCAN+rVV10 by our DFT code, on one shifted k-point, with the ions' part from the harmonic modes at Γ. One soft mode can dominate that part in a cell.", "known_error": "These weren't checked against measurements, and defect levels in a quenched cell's gap can inflate them. In 99 chalcogenide cells the electronic constant was a median 6% above that of a method in VASP, and the static one 9%. In this cell, the program warned that the k-points may be too few for this response.", "electronic_dielectric_constant": 10.3, "static_dielectric_constant": 17.1, "mean_born_charges_e": {"Ge": 1.84, "Sb": 1.94, "Se": -1.8}}, "run_times": ["r²SCAN+rVV10 relaxation, perturbation theory with a field and Allen–Feldman sums in our DFT code (100 atoms): 1,012 s on 16 vCPUs (AMD EPYC)."]}